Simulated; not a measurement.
{"formula": "Hf2Ni3Si4", "space_group": "Cmce", "property": "optical response and colour of a metal", "method": {"name": "r²SCAN", "program": "dft", "known_error": "In our tests on 21 metals, its reflectance near 633 nm missed the measured one by 4 percentage points in the median, but by 19 to 28 in copper, TiN and AuAl₂, and in an earlier test by 38 in VN."}, "notes": ["The spectrum is that of independent particles, without local fields or spin–orbit coupling. The free electrons' damping isn't calculated, but taken as 0.1 eV. The transitions between bands are smeared by 0.1 eV, and their lifetimes, which would smooth peaks and dips, are left out.", "A reflectance is a flat surface's at normal incidence, and the colour is that of its mirror reflection in daylight. They and ε are means over polarisations. The film is free-standing and has that mean ε, and the sunlight is AM1.5G. The sphere is far smaller than the wavelength, and a value for a range is a mean over photon energy.", "The lowest plasmon is taken as the first energy at which ε₁ rises through zero with an ε₂ under 2, or under 5 if that zero is sharp. The strongest peak of energy loss can lie far higher. Over 8 eV ε₁ often grazes zero, so the plasmon can be many eV wide, and another zero could have counted. Its energy hasn't been tested against measurement."], "structure": {"cell": {"a": 5.15, "b": 13.583, "c": 6.825}, "sites": [["Hf", "8f", 0, 0.1038, 0.4017], ["Ni", "4a", 0, 0, 0], ["Ni", "8e", 0.25, 0.2709, 0.25], ["Si", "8e", 0.25, 0.4381, 0.25], ["Si", "8f", 0, 0.1815, 0.022]], "relaxed_in": "r²SCAN", "starting_structure": "a calculated one from the Materials Project"}, "values": {"unscreened_plasma_energy_of_free_electrons_eV": 3.19, "least_unscreened_plasma_energy_over_polarisations_eV": 2.41, "polarisation_of_plasmon_and_onset": "along a", "lowest_plasmon_eV": 20.2, "interband_onset_eV": null, "reflectance_percent": {"450 nm": 45, "550 nm": 47, "633 nm": 49, "650 nm": 49}, "permittivity_at_633_nm": {"ε1": 4.5, "ε2": 18}, "interband_ε2": {"0.5 eV": 46, "0.75 eV": 35, "1 eV": 31, "1.25 eV": 29, "1.5 eV": 27, "2 eV": 18, "3 eV": 16, "5 eV": 11}, "colour_CIELAB": {"L*": 75, "a*": 1, "b*": 3, "C*": 3}, "sunlight_absorbed_by_an_opaque_piece_percent": 47, "daylight_through_a_10_nm_film_percent": 26, "width_of_hyperbolic_range_eV": 0.0, "absorption_of_a_small_sphere_in_water_um2_per_um3": {"400 to 700 nm": 13, "700 to 1350 nm": 4.8}, "mean_interband_ε2_from_800_to_2500_nm": 32}, "ground_state": {"method": "r²SCAN", "program": "dft", "energy_above_hull_meV_per_atom": 0, "magnetic_order": "none"}, "notes_on_the_results": {"notes": ["The free electrons' plasma energy is 3.19 eV (3.7 along a, 2.4 along b and 3.3 along c). The plasmon is given for light polarised along a, where the crystal conducts best. That polarisation's ε₁ first rises through zero at 0.77 eV, but with an ε₂ of 21 that is too damped to count as a plasmon. The lowest zero that is sharp, or has little loss, is the plasmon at 20.20 eV.", "For light polarised along a, the ε₂ of the transitions between bands is already over 1 at 0.3 eV, the lowest energy that is looked at, so no onset is given. A clear window, in which it stays under 1 just above the plasmon, is looked for only where the plasmon lies under 5 eV.", "At 633 nm, depending on the polarisation, it reflects 48% along a, 50% along b and 47% along c, a contrast of 2 points by the unrounded values.", "The absorption of a small sphere of it in water has no strong, clear peak between 0.5 and 5 eV, but rises to 42 μm² per μm³ by 5 eV. The sphere's plasmon needs ε₁ near −3.5 and a small ε₂.", "From 5.39 eV to 6.45 eV, ε₁ is negative for one polarisation and positive for another, and that is the widest of several such stretches. But to count as hyperbolic it has to be larger in size than ε₂ in both, and no such range is 0.05 eV wide. Within that stretch it comes nearest at 5.94 eV, where ε is 0.08 + 11i along a, 0.65 + 11i along b and −0.65 + 11i along c."]}, "run_times": {"this_property": ["r²SCAN single point with independent-particle optics (18 atoms, 300 k-points, 125 empty bands): 31 min on 16 vCPUs (AMD EPYC)."]}}